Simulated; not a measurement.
{"formula": "C6H13Cl2Fe2NO11", "space_group": "Cc", "property": "band gap", "method": {"name": "HSE06, without phonons or spin–orbit coupling", "program": "dft", "known_error": "In our tests on 44 magnetic insulators of 3d metals, HSE06 missed the measured gap, mostly an edge of absorption, by 0.7 eV on average, and was usually too wide."}, "notes": ["Excitations within a partly filled d shell can absorb light far below this gap.", "Coordinates of k are in the reciprocal axes of the conventional cell.", "The remaining notes are on the crystal's structure and ground state.", "r²SCAN+U+rVV10 can choose the wrong magnetic order, or give one to a crystal that really has none."], "values": {"band_gap_eV": 3.71, "gap_type": "direct", "valence_top_at": "zone-boundary point k = (0, 1, 0)", "conduction_bottom_at": "zone-boundary point k = (0, 1, 0)", "least_direct_gap_eV": 3.71, "sizes_of_the_largest_moments_within_atomic_spheres_μB": {"Fe": 3.97, "Cl": 0.13}}, "structure": {"cell": {"a": 9.024, "b": 14.482, "c": 12.971, "beta": 113}, "sites": [["N", "4a", 0.0027, 0.1112, 0.0004], ["H", "4a", 0.0353, 0.2426, 0.9464], ["H", "4a", -0.0108, 0.0725, 0.9306], ["H", "4a", 0.072, 0.0583, 0.3749], ["H", "4a", 0.1231, 0.1113, 0.0513], ["H", "4a", 0.161, 0.4273, 0.5591], ["H", "4a", 0.1924, 0.323, 0.4045], ["H", "4a", 0.2424, 0.2194, 0.3548], ["H", "4a", 0.2796, 0.3262, 0.3034], ["H", "4a", 0.3285, 0.5516, 0.5856], ["H", "4a", 0.389, 0.4217, 0.8404], ["H", "4a", 0.4469, 0.2588, 0.5464], ["H", "4a", 0.4403, 0.4223, 0.5416], ["H", "4a", 0.3909, 0.4873, 0.6931], ["Fe", "4a", 0.0325, 0.2988, 0.6205], ["Fe", "4a", 0.4083, 0.0395, 0.8999], ["C", "4a", 0.0589, 0.4296, 0.7912], ["C", "4a", 0.1655, 0.1677, 0.7912], ["C", "4a", 0.2804, 0.2906, 0.3778], ["C", "4a", 0.2905, 0.1833, 0.7399], ["C", "4a", 0.3783, 0.0847, 0.2238], ["C", "4a", 0.4462, 0.2916, 0.4706], ["O", "4a", 0.0374, 0.2124, 0.7512], ["O", "4a", 0.0615, 0.3902, 0.5222], ["O", "4a", 0.098, 0.4788, 0.8774], ["O", "4a", 0.1526, 0.3908, 0.755], ["O", "4a", 0.202, 0.1101, 0.8698], ["O", "4a", 0.255, 0.2424, 0.6627], ["O", "4a", 0.2837, 0.0419, 0.2553], ["O", "4a", 0.3356, 0.4881, 0.6107], ["O", "4a", 0.3401, 0.1392, 0.1416], ["O", "4a", 0.4153, 0.1359, 0.7794], ["O", "4a", 0.4649, 0.4668, 0.8345], ["Cl", "4a", 0.344, 0.065, 0.5079], ["Cl", "4a", 0.3815, 0.307, 0.9923]], "relaxed_in": "r²SCAN+U+rVV10 (U = 2.5 eV on Fe)", "starting_structure": "a measured one from the Crystallography Open Database"}, "ground_state": {"method": "r²SCAN+U+rVV10", "program": "dft", "energy_above_hull_meV_per_atom": 101, "band_gap_eV": 2.72, "magnetic_order": "ferrimagnetic"}, "notes_on_the_results": {"notes": ["Both edges belong to the spin of the negative moments.", "The conduction bands are as low at Γ, to within 0.01 eV.", "The remaining notes are on the crystal's structure and ground state.", "Its opposed Fe moments are equal, as in an antiferromagnet, and it counts as ferrimagnetic only because no symmetry relates their sites."]}, "run_times": {"this_property": ["HSE06 single point with band energies (70 atoms, 12 k-points, bands at 5 k-points, spin-polarised): 2.2 min on 32 vCPUs (AMD EPYC)."]}}